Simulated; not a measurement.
{"formula": "SrAg2PbCl6", "space_group": "R-3", "property": "band gap", "method": {"name": "HSE06, without phonons or spin–orbit coupling, but for the values that name the coupling", "program": "dft", "known_error": "In our tests on ten halides of Tl or Pb, HSE06 without spin–orbit coupling missed the measured gap by 0.3 eV on average, either way."}, "notes": ["HSE06's band edges were sought on its k-mesh, at points where the ground state's bands lie at or near their edges, and where its own levels pointed to a narrower gap. So a place that symmetry doesn't fix is usually taken from those bands, and is only rough.", "The change that spin–orbit coupling makes to the gap is from HSE06 made self-consistent with it.", "In our tests on five halides of Tl or Pb, HSE06's gap with the coupling was 0.4 to 1.0 eV narrower than the measured one.", "Coordinates of k are in the reciprocal axes of the conventional cell."], "structure": {"cell": {"a": 6.968, "c": 20.257}, "sites": [["Ag", "6c", 0, 0, 0.3234], ["Sr", "3a", 0, 0, 0], ["Pb", "3b", 0, 0, 0.5], ["Cl", "18f", 0.0064, 0.3499, 0.0774]], "relaxed_in": "r²SCAN+rVV10", "starting_structure": "a calculated one from the Alexandria database"}, "values": {"band_gap_eV": 4.5, "gap_type": "indirect", "valence_top_at": "near k = (0.59, −0.2, 0.3)", "conduction_bottom_at": "zone-boundary point k = (0, 0, 1.5)", "least_direct_gap_eV": 4.8, "least_direct_gap_at": "zone-boundary point k = (0.5, 0, 0.5)", "band_gap_with_spin_orbit_eV": 3.97, "least_direct_gap_with_spin_orbit_eV": 4.02}, "ground_state": {"method": "r²SCAN+rVV10", "program": "dft", "energy_above_hull_meV_per_atom": 73, "band_gap_eV": 3.65, "band_gap_with_spin_orbit_eV": 3.13, "magnetic_order": "none"}, "notes_on_the_results": {"notes": ["The remaining notes are on the crystal's structure and ground state.", "The crystal's relaxation began in space group P1 with 10 atoms in the primitive cell, and ended within 0.03 Å of the higher symmetry of space group R-3."]}, "run_times": {"this_property": ["HSE06 single point with band energies, 2 runs (10 atoms, 3×3×3 k-mesh): 32 s (bands at 3 k-points) and 49 s (bands at 11 k-points) on 16 vCPUs (Intel Xeon).", "HSE06+SOC single point with band energies (10 atoms, 3×3×3 k-mesh, bands at 3 k-points): 6.1 min on 16 vCPUs (Intel Xeon).", "Together these used 2.0 vCPU-hours."]}}